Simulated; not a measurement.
{"formula": "MgHfPt2Sb2", "space_group": "I-42d", "property": "Seebeck coefficient against doping and temperature", "of": {"carriers": "electrons"}, "method": {"name": "Boltzmann equation at a constant relaxation time, on r²SCAN's bands with spin–orbit coupling", "program": "The DFT code and BoltzTraP2 26.3.1", "known_error": "In our tests on six undoped semimetals at 300 K, it had the wrong sign in four, and missed the measured coefficients by 9 to 177 μV/K. In later tests with the DFT code on ScAs and WSi₂, whose bands overlap by over 1 eV, it had the right signs, and missed their small coefficients by up to 7 μV/K. In our tests on 18 doped crystals with gaps under 1 eV in r²SCAN, it missed 76 measured coefficients by 24 μV/K in the median, and nine in ten by under 100."}, "notes": ["BoltzTraP2 interpolated the bands from 151 k-points that symmetry leaves distinct, and misses further points near the edges by about 2 meV.", "In an intermetallic compound of a transition metal, HSE06 can make the gap far too wide.", "Each mass is that of one parabolic band with as many electrons and the same conductivity or Seebeck coefficient. Those are of the electrons alone, and count the undoped crystal's own among them.", "The values without an axis are for grains of all orientations side by side.", "While one sign of carrier conducts, the coefficient depends on how the relaxation time changes with energy, and not on its length. The second set of values has scattering in proportion to the density of states, which in doped crystals missed measurements by more, nearly always falling short, and sometimes had the wrong sign.", "Doping only moves the Fermi level in the static crystal's bands, which is crude at 10²¹ per cm³. Phonon drag and polarons are left out, and whether the crystal can be so doped or so heated isn't calculated."], "caution": "Some of these results are doubtful; see the notes after them.", "values": {"net_doping_per_cm3": [1e+18, 1e+19, 1e+20, 1e+21], "seebeck_coefficient_microvolt_per_K": {"300 K": [-92, -85, -45, null], "600 K": [-9, -93, -92, null], "900 K": [25, -21, -130, null]}, "seebeck_coefficient_with_scattering_by_density_of_states_microvolt_per_K": {"300 K": [-98, -13, 9, null], "600 K": [-60, -43, 12, null], "900 K": [-37, -35, 1, null]}, "seebeck_coefficient_by_axis_microvolt_per_K": {"a": {"300 K": [-78, -99, -50, null], "600 K": [12, -95, -103, null], "900 K": [36, -16, -147, null]}, "c": {"300 K": [-102, -72, -37, null], "600 K": [-33, -90, -75, null], "900 K": [8, -29, -104, null]}}, "conductivity_over_relaxation_time_1e18_per_ohm_m_s": {"300 K": [0.39, 1.4, 6.0, null], "600 K": [1.2, 1.5, 5.7, null], "900 K": [2.4, 2.4, 5.3, null]}, "conductivity_over_relaxation_time_by_axis_1e18_per_ohm_m_s": {"a": {"300 K": [0.25, 1.0, 5.3, null], "600 K": [0.92, 1.1, 5.1, null], "900 K": [2.1, 2.1, 4.9, null]}, "c": {"300 K": [0.67, 2.2, 7.4, null], "600 K": [1.6, 2.1, 6.9, null], "900 K": [2.9, 3.0, 6.2, null]}}, "undoped_seebeck_coefficient_microvolt_per_K": {"300 K": -27, "600 K": 5, "900 K": 30}, "undoped_seebeck_coefficient_with_scattering_by_density_of_states_microvolt_per_K": {"300 K": -102, "600 K": -61, "900 K": -37}, "undoped_seebeck_coefficient_by_axis_microvolt_per_K": {"a": {"300 K": 11, "600 K": 29, "900 K": 42}, "c": {"300 K": -58, "600 K": -22, "900 K": 12}}, "undoped_conductivity_over_relaxation_time_1e18_per_ohm_m_s": {"300 K": 0.33, "600 K": 1.1, "900 K": 2.4}, "undoped_conductivity_over_relaxation_time_by_axis_1e18_per_ohm_m_s": {"a": {"300 K": 0.22, "600 K": 0.92, "900 K": 2.1}, "c": {"300 K": 0.55, "600 K": 1.6, "900 K": 2.9}}, "undoped_carriers_of_each_sign_per_cm3": {"300 K": 1e+18, "600 K": 5.9e+18, "900 K": 1.7e+19}, "fermi_level_above_the_conduction_band_bottom_eV": {"300 K": [0.01, 0.1, 0.28, null], "600 K": [0.02, 0.07, 0.25, null], "900 K": [0.03, 0.06, 0.22, null]}, "conductivity_mass_in_electron_masses": {"300 K": [0.14, 0.2, 0.47, null], "600 K": [0.24, 0.27, 0.5, null], "900 K": [0.38, 0.39, 0.55, null]}, "seebeck_mass_in_electron_masses": {"300 K": [0.12, 0.14, 0.32, null], "600 K": [0.17, 0.19, 0.35, null], "900 K": [0.27, 0.28, 0.42, null]}, "highest_power_factor_over_relaxation_time_1e10_W_per_m_K2_s": {"300 K": 2.3, "600 K": 10, "900 K": 25}, "doping_at_that_power_factor_per_cm3": {"300 K": 5e+20, "600 K": 6e+20, "900 K": 7e+20}, "seebeck_coefficient_at_that_power_factor_microvolt_per_K": {"300 K": -35, "600 K": -72, "900 K": -104}, "with_a_coefficient_of_at_least_100_microvolt_per_K": {"highest_power_factor_over_relaxation_time_1e10_W_per_m_K2_s": {"300 K": 1.0, "600 K": 4.2}, "doping_at_that_power_factor_per_cm3": {"300 K": 6e+18, "600 K": 6e+19}, "seebeck_coefficient_at_that_power_factor_microvolt_per_K": {"300 K": -101, "600 K": -100}}, "gap_of_these_bands_eV": 0.04}, "structure": {"cell": {"a": 6.331, "c": 12.707}, "sites": [["Mg", "4a", 0, 0, 0], ["Hf", "4b", 0, 0, 0.5], ["Pt", "8d", 0.2638, 0.25, 0.125], ["Sb", "8c", 0, 0, 0.2447]], "relaxed_in": "r²SCAN", "starting_structure": "a calculated one from the Open Quantum Materials Database"}, "ground_state": {"method": "r²SCAN", "program": "dft", "energy_above_hull_meV_per_atom": 0, "magnetic_order": "none"}, "notes_on_the_results": {"notes": ["The undoped crystal's own electrons and holes change the coefficient by 10 μV/K or more up to 10¹⁸ per cm³ at 300 K, up to 10¹⁹ at 600 K and up to 10²⁰ at 900 K, and the second set's often at heavier doping and lower temperature too. Those values, of which some even have their sign reversed, hang on the gap, and on giving electrons and holes the same relaxation time. HSE06 gives these bands a gap of 0.07 eV.", "The bands have a gap of 0.04 eV, against a gap or overlap of under 0.05 eV without spin–orbit coupling. A narrow gap or an overlap can change much with the method, and these results with it.", "Within 0.3 eV of their bottom, the conduction bands have minima at Γ (one valley).", "If the real crystal has a gap, even HSE06 may leave it too narrow or closed, since the structure was relaxed without one, which can move the bonds that set it.", "The undoped values hang on the gap, and the coefficient above all on the assumption that electrons and holes have the same relaxation time. At 600 and 900 K the two sets disagree even in its sign, so the bands alone don't settle it.", "A null Seebeck coefficient at one doping is where the Fermi level would lie over 0.5 eV beyond the gap, which wasn't calculated.", "The highest power factor is sought among the dopings of 10¹⁷ to 10²¹ per cm³ that give the coefficient the carriers' own sign, and leave the Fermi level within 0.5 eV of the gap. At 300, 600 and 900 K it is still rising at one of those limits. At 300 and 600 K its coefficient is under 100 μV/K in size, so the carriers' own conduction of heat would leave a poor thermoelectric.", "The remaining notes are on the crystal's structure and ground state.", "The ground state's bands, in r²SCAN, touch or overlap only slightly, and that functional can close a real gap."]}, "run_times": {"this_property": ["r²SCAN+SOC single point with band energies, 4 runs (12 atoms, 200 k-points): from 22 s (bands at 20 k-points) to 65 s (bands at 76 k-points) on 16 vCPUs (AMD EPYC), summing to 2.8 min.", "BoltzTraP2, band interpolation and Boltzmann transport (12 atoms, 14 bands, 151 irreducible k-points): 8 s on 4 vCPUs (AMD EPYC).", "BoltzTraP2, band interpolation and search for valleys (12 atoms, 14 bands, 151 irreducible k-points): 6 s on 4 vCPUs (AMD EPYC).", "Together these used 45 vCPU-minutes."]}}